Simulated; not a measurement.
{"formula": "Sr5Si2N6", "space_group": "C2/c", "property": "surface energy and band edges", "of": {"face": "(1 1 0)", "termination": "N, with Sr at 0.09 Å beneath it as cut"}, "method": {"name": "r²SCAN on a slab, with HSE06 for the band edges that are marked so", "program": "dft", "known_error": "In our tests on ten faces, ionisation energies were on average 0.4 eV off in HSE06 and 0.8 in r²SCAN, and up to 1.1 and 1.7 too low (MgO), and seven faces' affinities 0.3 and 0.4 eV off on average, and up to 0.9 and 1.2; the surface energy is untested."}, "notes": ["The band edges are the crystal's own, and leave out the face's states in the gap.", "The cut breaks 15.1 Sr–N (2.53 to 3.10 Å) and 2.5 Si–N (1.84 Å) bonds per nm², for the two new faces together.", "The slab is bare and stoichiometric. A learned potential (PET-OMat) chose its cut and starting positions, from which r²SCAN relaxed it, with its middle held. A reconstruction may have been missed.", "The remaining notes are on the crystal's structure and ground state.", "The gap in r²SCAN is typically 20 to 30% too narrow, by our tests."], "caution": "Some of these results are doubtful; see the notes after them.", "values": {"surface_energy_J_per_m2": 0.96, "ionisation_energy_eV": 2.28, "electron_affinity_eV": 0.45, "ionisation_energy_hse06_eV": 2.66, "electron_affinity_hse06_eV": 0.18, "gap_at_face_eV": 0.88, "empty_surface_states_below_conduction_bottom_eV": 0.95, "tensile_surface_stress_averaged_over_directions_N_per_m": -0.3, "outer_atoms_move_out_from_slab_middle_A": {"N": -0.33}}, "structure": {"cell": {"a": 10.138, "b": 6.47, "c": 13.371, "beta": 100.31}, "sites": [["Sr", "4e", 0, 0.1136, 0.25], ["Sr", "8f", 0.0596, 0.2359, 0.9955], ["Sr", "8f", 0.155, 0.4233, 0.7145], ["Si", "8f", 0.2247, 0.3649, 0.4258], ["N", "8f", 0.0653, 0.4485, 0.3745], ["N", "8f", 0.1525, 0.055, 0.6437], ["N", "8f", 0.2226, 0.083, 0.4416]], "relaxed_in": "r²SCAN", "starting_structure": "a calculated one from the Materials Project", "slab": {"atoms": 78, "thickness_A": 16.3, "surface_cell": {"a": 6.01, "b": 13.37, "gamma": 98.7}}}, "ground_state": {"method": "r²SCAN", "program": "dft", "energy_above_hull_meV_per_atom": 0, "magnetic_order": "none"}, "notes_on_the_results": {"notes": ["The lowest of the face's empty states lies only 1.40 eV under the vacuum level, and so may reach well outside the face.", "The remaining notes are on the crystal's structure and ground state.", "Learned potentials relaxed some other structures of this formula and put them higher, and DFT didn't calculate them, so one may still be lower."]}, "run_times": {"this_property": ["The learned potential PET-OMat, first guess at the structure, which DFT may not use (26 atoms): 10 s on 4 vCPUs (AMD EPYC).", "The learned potential PET-OMat, screening and relaxations of candidate slabs, 5 runs: from 14 s (at most 128 atoms) to 12 min (at most 128 atoms, 13 faces) on 16 vCPUs (AMD EPYC), summing to 27 min.", "r²SCAN relaxation in a fixed cell, 5 runs (cell with vacuum): from 24 s (52 atoms, 6 k-points, 5 steps) to 7.9 min (182 atoms, 6 k-points, 5 steps) on 16 vCPUs, summing to 17 min.", "r²SCAN relaxation in a fixed cell (52 atoms, 6 k-points, cell with vacuum, 6 steps): 62 s on 4 vCPUs (Intel Xeon 6975P-C).", "r²SCAN single point, 4 runs: from 43 s (26 atoms, 105 k-points) to 3.5 min (52 atoms, 15 k-points, cell with vacuum) on 4 vCPUs, summing to 7.2 min.", "r²SCAN single point, 7 runs: from 15 s (26 atoms, 60 k-points) to 6.6 min (260 atoms, 4 k-points, cell with vacuum) on 16 vCPUs (AMD EPYC), summing to 12 min.", "r²SCAN single point, 2 runs (18 k-points, cell with vacuum): 8.3 min (182 atoms) and 18 min (260 atoms) on 32 vCPUs.", "r²SCAN single point with band energies, 2 runs (78 atoms, 15 k-points, bands at 17 k-points, cell with vacuum): 82 to 90 s each on 16 vCPUs (AMD EPYC).", "r²SCAN single point with band energies, 2 runs (26 atoms, bands at 1 k-point): 16 s (24 k-points) and 17 s (30 k-points) on 4 vCPUs (AMD EPYC).", "HSE06 single point with band energies (26 atoms, 30 k-points, bands at 1 k-point): 32 s on 16 vCPUs (AMD EPYC).", "HSE06 single point, 2 runs (52 atoms, 6 k-points, cell with vacuum): 1.9 to 2.5 min each on 16 vCPUs (AMD EPYC).", "Together these used 31 vCPU-hours.", "These runs were for 3 cuts of its faces together."]}}